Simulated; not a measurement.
{"formula": "RbLiCe2S4", "space_group": "Cmcm", "property": "relaxed structure and formation energy", "method": {"name": "r²SCAN+rVV10", "program": "dft", "known_error": "On compounds with a large volume per atom in our tests, it missed measured formation enthalpies by 0.06 eV per atom and volumes by 1.7% on average. Its competing phases and elements may have used any of our builds. Put on one zero, their energies agreed within 0.13 meV per atom in nine of ten, but about one magnetic run in fifty ended in another state."}, "notes": ["A learned potential took the relaxation's first steps, and DFT finished it. No distortion of lower symmetry was looked for, except any that an order of spins or orbitals brings, so the crystal may be unstable against one.", "The hull is built from a list of measured and predicted phases of these elements, in the same method. Most of those were relaxed by a learned potential and then loosely by DFT, which in a few left the potential's cell as it was.", "A label such as S1 counts that element's sites, in the structure's order.", "The formation energy is relative to bcc Rb, bcc Li, fcc Ce and orthorhombic S₈.", "Our list of phases has no other structure of this formula, so none was compared.", "r²SCAN leaves the 4f electron of trivalent Ce at the Fermi level, which can make an insulator a metal. A partly filled 4f shell has several states in r²SCAN, and a calculation can end in one that is up to 0.1 eV per atom above the lowest.", "Its gap is called direct or indirect in the zone of the magnetic cell, which is twice as large as the crystal's primitive cell and folds its bands.", "Beside the open 4f shell of trivalent Ce, Eu or Yb, the gap in r²SCAN+rVV10 usually opens at the 4f levels, and was 4 to 8 times too narrow in our tests on five oxides.", "r²SCAN+rVV10 can choose the wrong magnetic order, or give one to a crystal that really has none.", "The moment on Ce is the spin alone, without the orbital moment, which opposes the spin and is usually larger."], "caution": "Some of these results are doubtful; see the notes after them.", "structure": {"cell": {"a": 4.199, "b": 13.987, "c": 14.279}, "sites": [["Rb", "4c", 0, 0.1064, 0.25], ["Li", "4c", 0, 0.8331, 0.25], ["Ce", "8f", 0, 0.3665, 0.0598], ["S", "4a", 0, 0, 0], ["S", "4c", 0, 0.4205, 0.25], ["S", "8f", 0, 0.2599, 0.6092]], "relaxed_in": "r²SCAN+rVV10", "before_relaxation": {"source": "a calculated one from the Alexandria database", "space_group": "Cmcm", "cell": {"a": 4.181, "b": 13.99, "c": 14.28}, "sites": [["Rb", "4c", 0, 0.1065, 0.25], ["Li", "4c", 0, 0.8326, 0.25], ["Ce", "8f", 0, 0.3685, 0.0584], ["S", "4a", 0, 0, 0], ["S", "4c", 0, 0.4192, 0.25], ["S", "8f", 0, 0.2584, 0.607]]}}, "values": {"formation_energy_eV_per_atom": -2.106, "energy_above_hull_meV_per_atom": 0, "cohesive_energy_eV_per_atom": 5.04, "band_gap_eV": 0.42, "gap_is_direct": false, "least_direct_gap_eV": 0.46, "density_g_per_cm3": 3.97, "volume_Å3_per_atom": 26.21, "magnetic_order": "antiferromagnetic", "kind_of_order_is_decided_in_this_method": false, "net_moment_μB_per_formula_unit": 0.0, "dimensions_of_bonding": 3, "is_polar": false, "nearest_neighbours_Å": {"Li–S": 2.39, "Ce–S": 2.82, "Rb–S": 3.34}, "neighbours": {"Rb": "8 S (2 at 3.34, 4 at 3.46 and 2 at 3.87 Å) and 3 Li (2 at 3.80 and 1 at 3.82 Å) [1 more S at 4.39 Å]", "Li": "4 S (2 at 2.39 and 2 at 2.43 Å) [LiS₄ tetrahedron, angles 106 to 120°]", "Ce": "6 S at 2.82 to 2.94 Å [CeS₆ octahedron, angles 83 to 96°]", "S1": "4 Ce at 2.94 Å and 2 Rb at 3.87 Å", "S2": "2 Li at 2.43 Å (120° apart), 2 Ce at 2.82 Å and 2 Rb at 3.34 Å", "S3": "1 Li at 2.39 Å, 3 Ce (2 at 2.83 and 1 at 2.84 Å) and 2 Rb at 3.46 Å"}, "shortest_distances_of_other_pairs_Å": {"Li–Ce": 3.46}, "lowest_mixture_of_other_formulas": [{"formula": "LiCeS2", "space_group": "Pnma", "share_of_atoms": 0.5, "formation_energy_eV_per_atom": -2.082, "structure_is_by_analogy": true}, {"formula": "RbCeS2", "space_group": "R-3m", "share_of_atoms": 0.5, "formation_energy_eV_per_atom": -2.128, "structure_is_from": "the Materials Project"}], "energy_above_that_mixture_meV_per_atom": -1}, "notes_on_the_results": {"notes": ["Through its 4 S, Li shares edges with 4 Ce, and corners with 2 Li (Li–S–Li 120°) and 2 Ce. Through its 6 S, Ce shares edges with 2 Li and 5 Ce, and corners with 1 Li and 3 Ce (Ce–S–Ce 149 to 180°). That count leaves out Rb.", "The relaxed crystal is itself among the listed phases, one from Alexandria.", "The magnetic order is undecided, since the states that were compared may fill their orbitals differently."]}, "run_times": {"relaxation_and_ground_state": ["The learned potential PET-MAD, first guess at the structure, which DFT may not use (16 atoms): 14 s on 4 vCPUs (AMD EPYC).", "r²SCAN+rVV10 single point, 2 runs (16 atoms): 14 s (80 k-points, light settings) and 26 s (24 k-points, spin-polarised) on 4 vCPUs (AMD EPYC).", "r²SCAN+rVV10 single point, 3 runs (32 atoms, spin-polarised): from 34 s (48 k-points, light settings) to 78 s (108 k-points) on 16 vCPUs, summing to 2.5 min.", "r²SCAN+rVV10 relaxation, 5 runs (spin-polarised): from 2.6 min (32 atoms, 48 k-points, 2 steps) to 11 min (32 atoms, 24 k-points, 6 steps) on 16 vCPUs (AMD EPYC), summing to 28 min.", "r²SCAN+rVV10 relaxation (32 atoms, 48 k-points, spin-polarised, 6 steps): 12 min on 32 vCPUs (AMD EPYC).", "r²SCAN+rVV10 single point, 14 runs (spin-polarised): from 46 s (16 atoms, 96 k-points, light settings) to 7.5 min (32 atoms, 48 k-points) on 16 vCPUs, summing to 40 min.", "r²SCAN+rVV10 single point with band energies, 4 runs (32 atoms, 24 k-points, spin-polarised): from 2.5 min to 4.5 min (both of those: bands at 67 k-points) on 16 vCPUs, summing to 13 min.", "Together these used 29 vCPU-hours."]}}